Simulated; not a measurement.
{"formula": "Sr6Sc2Al4O15", "space_group": "C2", "property": "point defect", "of": {"defect": "Mg on Sc's site"}, "method": {"name": "r²SCAN supercell at one k-point, searched from several starting structures in PBEsol, relaxed in VASP, given its energies by single points in our DFT code, corrected for its size, and set against HSE06's band edges", "program": "VASP 6.6.1 for the supercells' structures, with our DFT code for their energies, our DFT code for the band edges and the permittivity, and pydefect 0.10.1 for the correction", "known_error": "Twenty-four acceptors' levels were 0.26 eV from measured ones on average, and mostly too deep, and localised holes were up to 0.8 eV too deep; formation energies were 0.5 eV off for Schottky and Frenkel pairs, nearly all in halides, and a like calculation of neutral oxygen vacancies was 0.8 eV off. All those tests but the oxygen vacancies' had VASP's energies for the supercells, and not our DFT code's. The cells weren't relaxed again in our DFT code, which would usually change the energies only slightly. A capture's relaxation and emission peak are more sensitive to that."}, "notes": ["Charges from +3 to −1 were calculated, in a supercell of 108 atoms whose images lie 11.7 Å apart. There, at one mean-value k-point, away from Γ, VASP relaxed 15 defect structures with PBEsol, and then, with r²SCAN, the best at each charge that the defect held. A relaxation stops, often at its first step in the second functional, once it is predicted to gain under 4 meV more in the first or 8 meV in the second, and that gain is counted. One that runs out of steps may have up to 50 meV left. The size correction (after Kumagai and Oba) uses a static permittivity of 13.2 to 18.2 by axis.", "This Mg has no valence electron left to give once the defect's charge is −1, so at +1 the further holes are on the host's atoms. Only the nearest neighbours are listed, so longer bonds may be left out. HSE06 often makes so wide a gap too narrow, by a few tenths of an eV or, in the widest, by over 2 eV, so levels may lie further from one edge or both than is given, and one just inside the true gap may be missed. The edges' error also passes into the formation energies of charged states, and of those with a shallow or localised carrier.", "The remaining notes are on the crystal's structure and ground state.", "The gap in r²SCAN is typically 20 to 30% too narrow, by our tests."], "structure": {"cell": {"a": 17.215, "b": 5.626, "c": 7.559, "beta": 91.33}, "sites": [["Sr", "2a", 0, 0, 0], ["Sr", "2b", 0, 0.9401, 0.5], ["Sr", "4c", 0.1621, 0.5464, 0.9722], ["Sr", "4c", 0.1736, 0.5268, 0.4983], ["Sc", "4c", 0.1583, 0.0263, 0.2489], ["Al", "4c", 0.0153, 0.5007, 0.2283], ["Al", "4c", 0.1923, 0.0352, 0.7552], ["O", "2a", 0, 0.4846, 0], ["O", "4c", 0.0549, 0.2225, 0.2779], ["O", "4c", 0.0707, 0.6064, 0.6894], ["O", "4c", 0.0874, 0.7222, 0.2537], ["O", "4c", 0.1401, 0.03, 0.9535], ["O", "4c", 0.1616, 0.0296, 0.5303], ["O", "4c", 0.2383, 0.3012, 0.2278], ["O", "4c", 0.2472, 0.3006, 0.7664]], "relaxed_in": "r²SCAN", "starting_structure": "a guess, made by putting other elements into another crystal's structure, and relaxing or resizing it with learned potentials"}, "values": {"host_band_gap_eV": 5.78, "stable_charges": [1, 0, -1], "transition_levels": [{"charges": "+1/0", "above_valence_band_eV": null, "below_conduction_band_eV": null}, {"charges": "0/-1", "above_valence_band_eV": 1.31, "below_conduction_band_eV": 4.46, "kind": "hole localised at the defect"}], "formation_energy_with_fermi_level_at_valence_band_top_eV": {"+1": null, "0": 1.08, "-1": 2.39}, "formation_energy_with_fermi_level_in_mid_gap_eV": -0.5, "growth_for_these_energies": {"favours_the_defect": "most", "chemical_potentials_from_elements_at_0_K_eV": {"Mg": -4.85, "Sc": -8.39}, "in_equilibrium_with": ["O₂ gas at 1000 K and 1 bar", "solid Sr₃Al₄O₉ (structure by analogy)", "solid Sr₁₀Al₆O₁₉ from the Materials Project", "solid MgO from the Materials Project"]}, "unpaired_electrons": {"+1": null, "0": 1, "-1": 0}, "capture_of_a_carrier": {"charge_before": 0, "captures": "electron", "zero_phonon_line_eV": 4.46, "relaxation_energy_eV": 1.34, "mean_phonon_energy_meV": 57, "huang_rhys_factor": 23.7, "classical_barrier_to_nonradiative_capture_eV": 1.81, "emission_peak_if_radiative_eV": 3.12, "emission_width_at_300_K_eV": 0.73}}, "ground_state": {"method": "r²SCAN", "program": "our DFT code", "energy_above_hull_meV_per_atom": 0, "magnetic_order": "none"}, "notes_on_the_results": {"notes": ["Aligned by the mean electrostatic potential, HSE06's valence-band top lies 0.77 eV below r²SCAN's, and its conduction-band bottom 0.20 eV above r²SCAN's, whose gap is 4.81 eV with the supercell's settings. Unless it is said below, a deep level stays put while those edges move, so its depth changes by that edge's shift.", "The formation energies and levels are from single points in our DFT code with r²SCAN, at the same k-point, on the structures that VASP relaxed: the perfect cell's and the defect's at charges of +3, +2, +1, 0 and −1, and also as the trapped hole distorts it. The elements' energies are our DFT code's too, as the chemical potentials are. The structures, the spins, the orbitals that decide which states count and the relaxation that follows a capture are VASP's. So are r²SCAN's own gap and band edges above, and the energy by which the perfect crystal traps a carrier, which therefore compares only roughly with the energies here.", "The level (+1/0) isn't settled, since if the localised hole comes out too deep, it comes out too near the valence band. At the level (0/−1) the hole is localised on a single O (one with 1 Al, 1 Mg and 4 Sr neighbours). Its energy is taken from the orbital that it empties, in the distorted cell with that orbital filled, since r²SCAN would spread it out, and moves with the valence-band top from r²SCAN to HSE06.", "At a charge of −1, it has 6 O at 2.05 to 2.32 Å, where Sc had 6 O at 2.07 to 2.25 Å. At a charge of +1, it has 5 O at 1.96 to 2.17 Å, where Sc had 6 O at 2.07 to 2.25 Å (of which 1 O is now 2.51 Å away), and lies 0.4 Å off the site, and one O atom has moved 1.4 Å off its site, and two O have formed a bond of 1.53 Å. At a charge of 0 the defect has the localised hole. 75% of its orbital is on one O, with 12% on another O nearby. The first O's bond to Al, of 1.75 Å, lengthens by 0.04 Å, its bond to Mg, of 2.17 Å, lengthens by 0.20 Å, and its 4 bonds to Sr, of 2.69 to 2.82 Å, lengthen by between 0.09 and 0.20 Å.", "At a charge of 0 the defect can capture an electron from the conduction-band bottom, which frees 4.46 eV. The atoms then move, by 3.5 amu^½ Å in mass-weighted distance, and give 1.34 eV to phonons, so the emission peaks at 3.12 eV. Of that relaxation, 0.37 eV is the correction for the cell's size, mostly for the ions' polarisation beyond it. The motion and its forces are only those within the cell. By the forces that set off that motion, the phonons' mean energy is 57 meV, and so the Huang–Rhys factor is 24. That makes the band 0.65 eV wide at half its height in the cold, and 0.73 eV at 300 K. The two states' parabolas cross 1.8 eV up, which is the classical barrier to capture without light. Any error in HSE06's gap passes into these energies. Stiff modes rule the phonons' mean energy, so the Huang–Rhys factor is a lower bound. The electron is taken from its band's edge, though by this method it first traps itself in this crystal, by perhaps 0.50 eV, which would lower the zero-phonon line by as much. In our tests in GaN, this method's emission peaks were 0.15 to 0.9 eV too low.", "By this method a hole also traps itself in the perfect crystal, by 0.85 eV, so no more than the rest of its depth binds it to the defect.", "O₂ is taken as no richer than at 1000 K and 1 bar, and all else is at 0 K. With the Fermi level less than 3.39 eV below the conduction-band bottom its energy is below zero, so it would form until it had pushed the Fermi level back.", "With two or more holes, this defect may have a lower structure than the search found, since two O atoms can then bond, and not every pair was tried. So the values that this is likeliest to change aren't given, and the others are for the structures that were found."]}, "run_times": {"this_property": ["Our DFT code, r²SCAN single point (27 atoms, 24 k-points): 25 s on 4 vCPUs (Intel Xeon).", "Our DFT code, HSE06 single point with band energies (27 atoms, 15 k-points, bands at 2 k-points): 97 s on 16 vCPUs (Intel Xeon).", "Our DFT code, r²SCAN single point with band energies (27 atoms, 50 k-points, bands at 4 k-points): 13 s on 16 vCPUs (Intel Xeon).", "Our DFT code, r²SCAN DFPT Γ-point phonons, permittivity and Born charges with their ground state (27 atoms, 24 k-points, further k-points of its own for the field's response): 82 s on 16 vCPUs (Intel Xeon).", "pydefect, finite-size charge corrections, 26 runs: 2 to 6 s each on 4 vCPUs, summing to 71 s.", "Our DFT code, r²SCAN single point, 7 runs (108 atoms, 1 k-point): from 55 s to 4.0 min (spin-polarised) on 4 vCPUs (Intel Xeon), summing to 18 min.", "Our DFT code, r²SCAN single point with band energies (27 atoms, 50 k-points, bands at 14 k-points): 49 s on 4 vCPUs (Intel Xeon).", "Its runs, timed or not, include those on the perfect crystal, and any on an element, but not those behind its hull of competing phases."]}}